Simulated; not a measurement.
{"formula": "TaCr2B6", "space_group": "P6/mmm", "property": "electric field gradients and quadrupole couplings", "method": {"name": "r²SCAN", "program": "dft", "known_error": "In our tests on 74 crystals, none a known magnet or with a U, 83 quadrupole couplings lay typically 10% from the measured ones, but small ones can be far off, and in four salts with nearly degenerate d orbitals Fe's Mössbauer splittings were mostly 1.6 to 3 times too large."}, "notes": ["The gradients are for atoms at rest. Vzz is the tensor's principal value of largest size. A coupling is the size of eQVzz/h, for the isotope's tabulated quadrupole moment Q (Stone, IAEA, INDC(NDS)-0833, 2021).", "Spin–orbit coupling is left out, which can move the gradients at and beside Ta. In our tests it moved some heavy elements' by next to nothing, and Bi's in Bi₂Se₃ by over half.", "The gradients are those of the magnetic state, whose order, uneven filling of the orbitals or slight distortion can give a site a gradient or an asymmetry that the structure's symmetry forbids. Where it makes a site's atoms differ, the largest is given. An NQR line leaves out the hyperfine field of that order, which would split it.", "The remaining notes are on the crystal's structure and ground state.", "r²SCAN puts the magnetic metals Cr, Fe and Co too low in energy beside many of their compounds, so one that has been made can seem unstable, most of all where that element is among its competing phases.", "r²SCAN can give a metal moments that are too large, or that the real one lacks, and can choose the wrong order."], "caution": "Some of these results are doubtful; see the notes after them.", "values": {"sites": {"Ta": {"Vzz_1e21_V_per_m2": 9.09, "asymmetry": 0.0, "isotope": "181Ta", "quadrupole_coupling_size_MHz": 697, "highest_NQR_line_MHz": 149}, "Cr": {"Vzz_1e21_V_per_m2": 1.58, "asymmetry": 0.0, "isotope": "53Cr", "quadrupole_coupling_size_MHz": 5.74, "highest_NQR_line_MHz": 2.87}, "B": {"Vzz_1e21_V_per_m2": -0.53, "asymmetry": 0.59, "Vzz_axis": "at right angles to c (towards a neighbouring B)", "isotope": "11B", "quadrupole_coupling_size_MHz": 0.519, "highest_NQR_line_MHz": 0.274}}}, "structure": {"cell": {"a": 5.214, "c": 3.198}, "sites": [["Ta", "1a", 0, 0, 0], ["Cr", "2c", "1/3", "2/3", 0], ["B", "6k", 0.3374, 0, 0.5]], "relaxed_in": "r²SCAN", "starting_structure": "a calculated one from the Alexandria database"}, "ground_state": {"method": "r²SCAN", "program": "dft", "energy_above_hull_meV_per_atom": 22, "magnetic_order": "antiferromagnetic"}, "notes_on_the_results": {"notes": ["By Löwdin's projections, B's p orbital along the axis of Vzz holds 0.90 electrons, and the two across it 0.88 each on average. These counts move charge from anions to cations, so they compare only between sites with like neighbours, and to about 0.03 electron. In our tests an imbalance of under 0.2 electron followed the gradient poorly.", "At Ta and Cr, a coarser mesh of k-points may change the gradient by up to a quarter, or by 0.04 × 10²¹ V/m² where it is small."]}, "run_times": {"this_property": ["r²SCAN single point with electric field gradients, 2 runs (9 atoms, spin-polarised): 38 s (2,880 k-points) and 48 s (6,656 k-points) on 16 vCPUs (Intel Xeon).", "r²SCAN single point (9 atoms, 1,600 k-points, spin-polarised): 94 s on 4 vCPUs (Intel Xeon).", "Together these used 29 vCPU-minutes."]}}